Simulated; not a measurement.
{"formula": "BiInTe2", "space_group": "R3m", "property": "point defect", "of": {"defect": "interstitial Bi"}, "method": {"name": "HSE06 supercell at one k-point, with the atoms held where r²SCAN+rVV10 left them after a search in PBEsol, and corrected for its size", "program": "VASP 6.6.1, with our DFT code for the band gap and the permittivities, and pydefect 0.10.1 for the correction", "known_error": "This sort of defect wasn't checked systematically, but donors' levels deeper than 0.1 eV were 0.3 eV from measured ones on average, and anion vacancies' 0.5 eV; those tests had no host whose gap r²SCAN closes."}, "notes": ["Charges from +3 to +1 were calculated, in a supercell of 48 atoms whose images lie 12.3 Å apart. There, at one mean-value k-point, away from Γ, VASP relaxed twelve defect structures with PBEsol, and then, with r²SCAN+rVV10, the best at each charge that the defect held. A relaxation stops, often at its first step in the second functional, once it is predicted to gain under 4 meV more in the first or 8 meV in the second, and that gain is counted. One that runs out of steps may have up to 50 meV left. The size correction (after Kumagai and Oba) uses a static permittivity of 74 to 154 by axis, from our DFT code's perturbation theory with r²SCAN. That functional gives this crystal next to no gap, so the permittivity is a rough one, from a coarse k-mesh that avoids the points of high symmetry.", "A shallow level's depth isn't the hybrid's own, since the model takes its mass and permittivity from the study in r²SCAN."], "caution": "Some of these results are doubtful; see the notes after them.", "structure": {"cell": {"a": 4.412, "c": 24.324}, "sites": [["Bi", "3a", 0, 0, 0], ["In", "3a", 0, 0, 0.1724], ["Te", "3a", 0, 0, 0.4075], ["Te", "3a", 0, 0, 0.5879]], "relaxed_in": "r²SCAN+rVV10", "starting_structure": "a calculated one from the Alexandria database"}, "values": {"host_band_gap_eV": 0.15, "stable_charges": [1, 0], "further_charges_may_be_stable": true, "transition_levels": [{"charges": "+1/0", "above_valence_band_eV": 0.15, "below_conduction_band_eV": 0.0, "kind": "shallow donor"}]}, "ground_state": {"method": "r²SCAN+rVV10", "program": "our DFT code", "energy_above_hull_meV_per_atom": 90, "magnetic_order": "none"}, "notes_on_the_results": {"notes": ["The perfect crystal gains by a distortion that a defect or a carrier set off in another calculation, so it is probably unstable at 0 K, and these numbers are for the undistorted form.", "VASP then ran HSE06 on one of the defect's structures and on the perfect cell, with the atoms held. Those are the states that were stable in r²SCAN or might become so, and the hybrid hasn't tested any other charge. The valence-band top is the perfect cell's highest level, moved by r²SCAN's step from its k-point to the true top, and the gap of 0.1 eV is HSE06's by our DFT code. Spin–orbit coupling is left out, and may narrow that gap by up to about 1 eV.", "As the Fermi level rises through the gap, the defect's charge goes from +1 to 0. (+1/0) is shallow: no supercell had that charge, and a hydrogen-like model with a calculated band mass of 0.22 free-electron masses binds it by under 0.01 eV. No negative state was found to be stable in the gap.", "Counting from the valence-band top, the study from r²SCAN+rVV10's energies, in the same gap, has (+1/0) shallow, under 0.01 eV from the conduction-band bottom by a hydrogen-like model.", "At a charge of +1, it has 2 Te at 2.95 Å and 3 In at 3.19 to 3.30 Å, and 2 In atoms have moved 1.1 to 1.4 Å away from it.", "At a charge of +1 at least one starting structure didn't settle, or rearranged the whole cell, and is left out. No run was made at a charge of 0, so a deeper state there isn't ruled out. No run was made at a negative charge, since the search stops where PBEsol shows no level of the defect's own for more electrons, so such a state isn't ruled out.", "Only its likeliest places were calculated, so a lower one may have been missed. With so narrow a gap in r²SCAN the bands are far from parabolic, so the band mass is rough, and so is a shallow level's depth. Only the nearest neighbours are listed, so longer bonds may be left out.", "In r²SCAN+rVV10 the crystal's bands meet or nearly do, so its step to the valence-band top is rough.", "The remaining notes are on the crystal's structure and ground state.", "Another structure of this formula, one built by analogy with a form of TlBiTe₂, in space group R-3m, lies 45 meV per atom below the crystal.", "The ground state's bands, in r²SCAN+rVV10, touch or overlap only slightly, and that functional can close a real gap."]}, "run_times": {"this_property": ["Our DFT code, r²SCAN single point, 2 runs (4 atoms): 5 s (75 k-points) and 28 s (1,728 k-points) on 4 vCPUs (AMD EPYC).", "Our DFT code, r²SCAN single point with band energies, 3 runs (4 atoms): from 10 s (392 k-points, bands at 11 k-points) to 20 s (392 k-points, bands at 181 k-points) on 4 vCPUs, summing to 42 s.", "Our DFT code, r²SCAN single point with band energies (4 atoms, 392 k-points, bands at 612 k-points): 17 s on 16 vCPUs (AMD EPYC).", "Our DFT code, HSE06 single point with band energies, 3 runs (4 atoms, 108 k-points): from 23 s (bands at 3 k-points) to 55 s (bands at 6 k-points) on 16 vCPUs (Intel Xeon), summing to 1.9 min.", "Our DFT code, r²SCAN DFPT permittivity and Born charges with their ground state (4 atoms, 64 k-points): 2.5 min on 4 vCPUs (Intel Xeon).", "Our DFT code, r²SCAN DFPT Γ-point phonons with their ground state (4 atoms, 64 k-points): 5.5 min on 4 vCPUs (Intel Xeon).", "pydefect, finite-size charge corrections, 15 runs: 2 to 4 s each on 4 vCPUs (Intel Xeon), summing to 39 s.", "Its runs, timed or not, include those on the perfect crystal, and the semilocal search for the defect's structures."]}}